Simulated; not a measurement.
{"formula": "Ba4Bi3CuO12", "space_group": "I4/mmm", "property": "electric field gradients and quadrupole couplings", "method": {"name": "r²SCAN+U (U = 3 eV on Cu)", "program": "dft", "known_error": "In our tests on 74 crystals, none a known magnet or with a U, 83 quadrupole couplings lay typically 10% from the measured ones, but small ones can be far off, and in four salts with nearly degenerate d orbitals Fe's Mössbauer splittings were mostly 1.6 to 3 times too large."}, "notes": ["The gradients are for atoms at rest. Vzz is the tensor's principal value of largest size. A coupling is the size of eQVzz/h, for the isotope's tabulated quadrupole moment Q (Stone, IAEA, INDC(NDS)-0833, 2021, and for Bi arXiv:2503.19488). A site's number counts its element's sites in the structure's order. The gradients are calculated with harder PAW data than usual, which can change the gradients at elements other than Bi by about a tenth.", "Spin–orbit coupling is left out, which can move the gradients at and beside Bi. In our tests it moved some heavy elements' by next to nothing, and Bi's in Bi₂Se₃ by over half.", "The gradients are those of the magnetic state, whose order, uneven filling of the orbitals or slight distortion can give a site a gradient or an asymmetry that the structure's symmetry forbids. Where it makes a site's atoms differ, the largest is given. An NQR line leaves out the hyperfine field of that order, which would split it.", "The remaining notes are on the crystal's structure and ground state.", "r²SCAN+U can choose the wrong magnetic order, or give one to a crystal that really has none.", "With a U, an order of the d orbitals can distort a crystal far more than it really does."], "caution": "Some of these results are doubtful; see the notes after them.", "values": {"sites": {"Ba": {"Vzz_1e21_V_per_m2": -4.61, "asymmetry": 0.08, "isotope": "137Ba", "quadrupole_coupling_size_MHz": 26.3, "highest_NQR_line_MHz": 13.2}, "Bi1": {"Vzz_1e21_V_per_m2": -14.6, "asymmetry": 0.0, "Vzz_axis": "along c (towards a neighbouring O)", "isotope": "209Bi", "quadrupole_coupling_size_MHz": 149, "highest_NQR_line_MHz": 24.8}, "Bi2": {"Vzz_1e21_V_per_m2": -30.5, "asymmetry": 0.2, "Vzz_axis": "at right angles to c (towards a neighbouring O)", "isotope": "209Bi", "quadrupole_coupling_size_MHz": 311, "highest_NQR_line_MHz": 51.7}, "Cu": {"Vzz_1e21_V_per_m2": 17.8, "asymmetry": 0.0, "isotope": "63Cu", "quadrupole_coupling_size_MHz": 94.7, "highest_NQR_line_MHz": 47.4}, "O1": {"Vzz_1e21_V_per_m2": 11.6, "asymmetry": 0.0, "isotope": "17O", "quadrupole_coupling_size_MHz": 7.21, "highest_NQR_line_MHz": 2.16}, "O2": {"Vzz_1e21_V_per_m2": 14.8, "asymmetry": 0.0, "isotope": "17O", "quadrupole_coupling_size_MHz": 9.19, "highest_NQR_line_MHz": 2.76}, "O3": {"Vzz_1e21_V_per_m2": 12.2, "asymmetry": 0.0, "isotope": "17O", "quadrupole_coupling_size_MHz": 7.54, "highest_NQR_line_MHz": 2.26}, "O4": {"Vzz_1e21_V_per_m2": 14.8, "asymmetry": 0.03, "isotope": "17O", "quadrupole_coupling_size_MHz": 9.16, "highest_NQR_line_MHz": 2.75}}}, "structure": {"cell": {"a": 8.529, "c": 8.421}, "sites": [["Ba", "8f", 0.25, 0.25, 0.25], ["Bi", "2a", 0, 0, 0], ["Bi", "4c", 0, 0.5, 0], ["Cu", "2b", 0, 0, 0.5], ["O", "4d", 0, 0.5, 0.25], ["O", "4e", 0, 0, 0.2536], ["O", "8i", 0.2504, 0, 0], ["O", "8j", 0.243, 0.5, 0]], "relaxed_in": "r²SCAN+U (U = 3 eV on Cu)", "starting_structure": "a calculated one from the Alexandria database"}, "ground_state": {"method": "r²SCAN+U", "program": "dft", "energy_above_hull_meV_per_atom": 9, "magnetic_order": "ferromagnetic", "kind_of_order_is_decided_in_this_method": false}, "notes_on_the_results": {"notes": ["By Löwdin's projections, Bi1's p orbital along the axis of Vzz holds 0.57 electrons, and the two across it 0.56 each on average; Bi2's p orbital along the axis of Vzz holds 0.57 electrons, and the two across it 0.56 each on average. These counts move charge from anions to cations, so they compare only between sites with like neighbours, and to about 0.03 electron. In our tests an imbalance of under 0.2 electron followed the gradient poorly.", "At Ba, Cu, O1, O2, O3 and O4, a coarser mesh of k-points may change the gradient by up to a quarter, or by 0.04 × 10²¹ V/m² where it is small.", "The remaining notes are on the crystal's structure and ground state.", "The crystal's relaxation began in space group Im-3m with 20 atoms in the primitive cell, and didn't keep that symmetry.", "The electrons with a U may settle in several states, and this is the lowest that a search found in this cell.", "The crystal comes out as a metal with its U, which suits insulators: a U favours moments, and an order of charges or orbitals that would open a gap can be missed."]}, "run_times": {"this_property": ["r²SCAN+U single point with electric field gradients, 2 runs (40 atoms, spin-polarised, 800 eV cutoff): 4.7 min (96 k-points) and 9.2 min (180 k-points) on 16 vCPUs (Intel Xeon).", "r²SCAN+U single point (40 atoms, 144 k-points, spin-polarised): 2.1 min on 16 vCPUs (Intel Xeon).", "Together these used 4.3 vCPU-hours."]}}